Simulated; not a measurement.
{"formula": "CeCoO3", "space_group": "Cmcm", "property": "relaxed structure and formation energy", "method": {"name": "r²SCAN+U (U = 1 eV on Ce and 2.3 eV on Co)", "program": "dft", "known_error": "On oxides and halides of Ce and uranium in our tests, it missed measured formation enthalpies by 0.04 eV per atom on average."}, "notes": ["A learned potential took the relaxation's first steps, and DFT finished it. No distortion of lower symmetry was looked for, except any that an order of spins or orbitals brings, so the crystal may be unstable against one.", "The hull is built from a list of measured and predicted phases of these elements, in the same method. Most of those were relaxed by a learned potential and then loosely by DFT, which in a few left the potential's cell as it was.", "The energies of the metals with a U, and of O₂, F₂ and Cl₂, each have a shift that is fitted to measured formation enthalpies.", "A label such as O1 counts that element's sites, in the structure's order.", "The formation energy is relative to Ce's fitted energy, Co's fitted energy and O₂'s fitted energy.", "Its gap is called direct or indirect in the zone of the magnetic cell, which is twice as large as the crystal's primitive cell and folds its bands.", "In our tests on oxides, the gap in r²SCAN with a U missed measured ones by 0.5 eV on average, and was about as often too wide as too narrow.", "r²SCAN+U can choose the wrong magnetic order, or give one to a crystal that really has none."], "caution": "Some of these results are doubtful; see the notes after them.", "values": {"formation_energy_eV_per_atom": -2.609, "energy_above_hull_meV_per_atom": 145, "band_gap_eV": 1.13, "gap_is_direct": false, "least_direct_gap_eV": 1.15, "density_g_per_cm3": 7.06, "volume_Å3_per_atom": 11.62, "magnetic_order": "antiferromagnetic", "kind_of_order_is_decided_in_this_method": true, "net_moment_μB_per_formula_unit": 0.0, "dimensions_of_bonding": 3, "is_polar": false, "nearest_neighbours_Å": {"Co–O": 2.0, "Ce–O": 2.28}, "neighbours": {"Ce": "8 O (2 at 2.28, 4 at 2.38 and 2 at 2.49 Å) and 2 Co at 3.07 Å [1 more O at 3.32 Å]", "Co": "6 O (2 at 2.00 and 4 at 2.20 Å) and 2 Ce at 3.07 Å [CoO₆ octahedron, angles 84 to 96°]", "O1": "2 Co at 2.00 Å (130° apart) and 2 Ce at 2.28 Å", "O2": "2 Co at 2.20 Å and 3 Ce (2 at 2.38 and 1 at 2.49 Å)"}, "shortest_distances_of_other_pairs_Å": {"Ce–Ce": 3.27, "Co–Co": 3.27}, "lowest_mixture_of_other_formulas": [{"formula": "CeO2", "space_group": "Fm-3m", "share_of_atoms": 0.6, "formation_energy_eV_per_atom": -3.768, "structure_is_from": "the Materials Project"}, {"formula": "CoO", "space_group": "P6_3mc", "share_of_atoms": 0.4, "formation_energy_eV_per_atom": -1.233, "structure_is_from": "the Materials Project"}], "energy_above_that_mixture_meV_per_atom": 145}, "structure": {"cell": {"a": 3.265, "b": 9.826, "c": 7.246}, "sites": [["Ce", "4c", 0, 0.2516, 0.25], ["Co", "4a", 0, 0, 0], ["O", "4c", 0, 0.9137, 0.25], ["O", "8f", 0, 0.3576, 0.5617]], "relaxed_in": "r²SCAN+U (U = 1 eV on Ce and 2.3 eV on Co)", "before_relaxation": {"source": "a calculated one from the Alexandria database", "space_group": "Cmcm", "cell": {"a": 3.291, "b": 9.837, "c": 7.274}, "sites": [["Ce", "4c", 0, 0.251, 0.25], ["Co", "4a", 0, 0, 0], ["O", "4c", 0, 0.9135, 0.25], ["O", "8f", 0, 0.3583, 0.5616]]}}, "notes_on_the_results": {"notes": ["Through its 8 O, Ce shares faces with 2 Ce, edges with 4 Ce and 6 Co, and corners with 4 Co. Through its 6 O, Co shares edges with 6 Ce and 2 Co, and corners with 4 Ce and 2 Co (Co–O–Co 130°).", "Another structure of this formula, one built by analogy with a form of NdCoO₃, in space group Pnma, lies 75 meV per atom below the crystal. That structure has a formation energy of −2.684 eV per atom and 11.8 Å³ per atom, and is listed with 20 atoms in its primitive cell. On its own mesh of k-points, that structure's gap is 1.2 eV in r²SCAN+U (a full calculation may find another magnetic order, and a gap that differs by about 1 eV).", "The CoO in the mixture lies 4 meV per atom below its usual form, which is in space group Fm-3m (COD 1533087).", "Occupations of the f and d shells' natural orbitals, out of 1 for each spin, with U = 1 eV on Ce and 2.3 eV on Co: Ce, 0.09, 0.08, 0.07, 0.06 × 2, 0.04, 0.03 in both spins; Co, majority 1.00, 0.99 × 2, 0.98 × 2 and minority 0.98, 0.96, 0.16, 0.11, 0.06.", "The electrons with a U may settle in several states, and this is the lowest that a search found in this cell."]}, "run_times": {"relaxation_and_ground_state": ["The learned potential PET-OMat, first guess at the structure, which DFT may not use (10 atoms): 8 s on 4 vCPUs (Intel Xeon).", "r²SCAN+U single point, 16 runs: from 36 s (10 atoms, 162 k-points, light settings) to 4.1 min (20 atoms, 80 k-points, spin-polarised, light settings) on 4 vCPUs (Intel Xeon), summing to 26 min.", "r²SCAN+U single point, 4 runs (20 atoms, spin-polarised): from 35 s to 51 s (both of those: 96 k-points, light settings) on 16 vCPUs (Intel Xeon), summing to 3.0 min.", "r²SCAN+U search for the lowest filling of the orbitals, 2 runs (spin-polarised, light settings): 54 s (20 atoms, 12 k-points) and 2.7 min (10 atoms, 24 k-points) on 4 vCPUs (Intel Xeon).", "r²SCAN+U relaxation (10 atoms, 162 k-points, spin-polarised, 8 steps): 97 s on 16 vCPUs (Intel Xeon).", "r²SCAN+U single point with band energies, 2 runs (20 atoms, 162 k-points, spin-polarised): 34 s (bands at 24 k-points) and 39 s (bands at 78 k-points) on 16 vCPUs (Intel Xeon).", "Together these used 3.5 vCPU-hours."]}}